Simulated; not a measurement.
{"formula": "ThNiSn", "space_group": "F-43m", "property": "quasiparticle band gap", "method": {"name": "G₀W₀ from r²SCAN with the DFT code's correction for the incomplete basis and the self-energy's off-diagonal terms, without phonons or spin–orbit coupling, but for the values that name the coupling", "program": "The DFT code, with the basis correction and the off-diagonal terms from", "known_error": "In our tests on 9 compounds of Fe, Co or Ni, G₀W₀ from r²SCAN with the basis correction and the self-energy's diagonal alone missed 9 measured band gaps by 0.3 eV on average (by 35% in the median) and by 0.4 at worst, and was too wide in 8 and too narrow in 1. Spin–orbit coupling was included in 7 of those tests."}, "notes": ["If the gap lies between d levels of Ni, it is among the least sure in GW, and can change by over 0.5 eV with the functional that GW starts from.", "For the gap with spin–orbit coupling, each band edge is moved as the coupling moves it in r²SCAN.", "Coordinates of k are in the reciprocal axes of the conventional cell.", "The remaining notes are on the crystal's structure and ground state.", "The ground state's two gaps alone don't show whether spin–orbit coupling has inverted the bands."], "caution": "The crystal's structure or ground state is in some doubt; see the notes after the results.", "values": {"band_gap_eV": 0.58, "gap_type": "indirect, but nearly direct", "valence_top_at": "X", "conduction_bottom_at": "near k = (0.67, 0, 0)", "least_direct_gap_eV": 0.62, "least_direct_gap_at": "X", "numerical_error_eV": 0.25, "quasiparticle_weight_at_valence_top": 0.74, "quasiparticle_weight_at_conduction_bottom": 0.71, "gap_between_the_same_states_in_r²SCAN_eV": 0.45, "gap_between_the_same_states_with_bare_exchange_eV": 3.2, "band_gap_with_spin_orbit_eV": 0.28, "least_direct_gap_with_spin_orbit_eV": 0.33}, "structure": {"cell": {"a": 6.561}, "sites": [["Th", "4a", 0, 0, 0], ["Ni", "4c", 0.25, 0.25, 0.25], ["Sn", "4b", 0.5, 0.5, 0.5]], "relaxed_in": "r²SCAN", "starting_structure": "a measured one from the Crystallography Open Database"}, "ground_state": {"method": "r²SCAN", "program": "dft", "energy_above_hull_meV_per_atom": 0, "band_gap_eV": 0.45, "band_gap_with_spin_orbit_eV": 0.15, "magnetic_order": "none"}, "notes_on_the_results": {"notes": ["On 216 k-points, with the screening and the empty bands cut off at 100 eV, G₀W₀'s gap is an unconverged 0.73 eV between the two states that form the edges with the basis correction, but before the bands mix. Extrapolating the mesh, from 64 and 216 points, changes that by +0.02 eV. The DFT code's own correction for the incomplete basis, taken from two further runs on that finer mesh, one without it and one with it and with the program's own choice of bands and screening cutoff, changes it by −0.16 eV. The self-energy's off-diagonal terms, which let the bands mix, are from one more run on that mesh, with more bands, and change the gap by 0.00 eV. The numerical error is about ±0.25 eV, mostly from the basis. The basis's share of that error isn't measured for this crystal, but is taken as 40% of the correction, and at least 0.25 eV. That of the mixing is taken as 2% of the gap.", "r²SCAN can mix the empty f levels of Th with the d levels, which the off-diagonal terms can undo. For Th the effect of those terms is less sure, and may be overstated.", "The weights Z, the gaps between the same states and any remark on the bands' order are for the states before they mix.", "The compact d and f levels of Ni and Th converge very slowly with the basis in GW, so where they form a band edge, the gap rests on the DFT code's correction for that basis, and may be off by a few tenths of an eV.", "With the coupling, r²SCAN's least direct gap is 0.24 eV. Its bands are taken not to be inverted, since the states on the gap's two sides don't exchange their weights on the elements.", "The quasiparticle equation is linearised, but for the off-diagonal terms' effect, which is the difference between its roots with and without them. The weights Z are from the runs without the basis correction.", "The DFT code gives the quasiparticle levels and their correction for the basis, and our own scripts extrapolate them in k-points and interpolate them onto a denser mesh of k-points.", "The remaining notes are on the crystal's structure and ground state.", "Learned potentials relaxed some other structures of this formula and put them higher, and DFT didn't calculate them, so one may still be lower."]}, "run_times": {"this_property": ["G₀W₀@r²SCAN quasiparticle energies with their ground state, 2 runs (3 atoms, 182 bands, 100 eV screening cutoff): 20 s (4×4×4 k-mesh) and 41 s (6×6×6 k-mesh) on 4 vCPUs (AMD EPYC).", "r²SCAN single point with band energies, 3 runs (3 atoms): from 3 s (7×7×7 k-mesh, bands at 13 k-points) to 7 s (6×6×6 k-mesh, bands at 9 k-points) on 4 vCPUs, summing to 14 s.", "G₀W₀@r²SCAN quasiparticle energies without the basis correction, with their ground state (3 atoms, 6×6×6 k-mesh, 182 bands, 100 eV screening cutoff): 28 s on 4 vCPUs (Intel Xeon).", "G₀W₀@r²SCAN quasiparticle energies with the basis correction, with their ground state (3 atoms, 6×6×6 k-mesh, 142 bands, 100 eV screening cutoff): 31 s on 4 vCPUs (Intel Xeon).", "G₀W₀@r²SCAN quasiparticle energies with the basis correction and off-diagonal terms, with their ground state (3 atoms, 6×6×6 k-mesh, 166 bands, 100 eV screening cutoff): 2.6 min on 4 vCPUs (Intel Xeon).", "r²SCAN+SOC single point with band energies, 2 runs (3 atoms, 6×6×6 k-mesh): 12 s (bands at 9 k-points) and 13 s (with a search for the band edges over many further k-points) on 4 vCPUs (AMD EPYC).", "Together these used 21 vCPU-minutes."]}}